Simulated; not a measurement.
{"formula": "LuTaO4", "space_group": "I4_1/a", "property": "point defect", "of": {"defect": "interstitial O"}, "method": {"name": "r²SCAN supercell at one k-point, searched from several starting structures in PBEsol, relaxed in VASP, given its energies by single points in our DFT code, corrected for its size, and set against HSE06's band edges", "program": "VASP 6.6.1 for the supercells' structures, with our DFT code for their energies, our DFT code for the band edges and the permittivity, and pydefect 0.10.1 for the correction", "known_error": "This sort of defect wasn't checked systematically, but donors' levels deeper than 0.1 eV were 0.4 eV from measured ones on average, and anion vacancies' 0.6 eV; formation energies were 0.5 eV off for Schottky and Frenkel pairs, nearly all in halides, and a like calculation of neutral oxygen vacancies was 0.8 eV off. All those tests but the oxygen vacancies' had VASP's energies for the supercells, and not our DFT code's. The cells weren't relaxed again in our DFT code, which would usually change the energies only slightly. A capture's relaxation and emission peak are more sensitive to that."}, "notes": ["Charges from +2 to −2 were calculated, in a supercell of 60 atoms whose images lie 9.7 Å apart. There, at one mean-value k-point, away from Γ, VASP relaxed 16 defect structures with PBEsol, and then, with r²SCAN, the best at each charge that the defect held. A relaxation stops, often at its first step in the second functional, once it is predicted to gain under 4 meV more in the first or 8 meV in the second, and that gain is counted. One that runs out of steps may have up to 50 meV left. The size correction (after Kumagai and Oba) uses a static permittivity of 16 to 25 by axis.", "The remaining notes are on the crystal's structure and ground state.", "In a wide-gap oxide of Ti, V, Nb, Ta, Mo or W, the gap in r²SCAN is typically 0 to 15% below the measured edge of absorption, by our tests."], "caution": "Some of these results are doubtful; see the notes after them.", "values": {"host_band_gap_eV": 6.01, "stable_charges": [2, 1, 0, -2], "further_charges_may_be_stable": true, "transition_levels": [{"charges": "+2/+1", "above_valence_band_eV": 0.82, "below_conduction_band_eV": 5.19}, {"charges": "+1/0", "above_valence_band_eV": 0.89, "below_conduction_band_eV": 5.12}, {"charges": "0/-2", "above_valence_band_eV": 2.43, "below_conduction_band_eV": 3.58}], "formation_energy_with_fermi_level_at_valence_band_top_eV": {"+2": 1.1, "+1": 1.92, "0": 2.81, "-1": 5.32, "-2": 7.68}, "formation_energy_with_fermi_level_in_mid_gap_eV": 1.67, "growth_for_these_energies": {"favours_the_defect": "most", "chemical_potentials_from_elements_at_0_K_eV": {"O": -1.1}, "in_equilibrium_with": ["O₂ gas at 1000 K and 1 bar"]}, "opposite_growth": {"chemical_potentials_from_elements_at_0_K_eV": {"O": -4.57}, "in_equilibrium_with": ["elemental Ta", "solid Lu₃TaO₇ (structure by analogy)"], "adds_to_formation_energy_eV": 3.47}, "unpaired_electrons": {"+2": 0, "+1": 1, "0": 0, "-2": 0}, "capture_of_a_carrier": {"charge_before": 0, "captures": "electron", "zero_phonon_line_eV": 3.51, "relaxation_energy_eV": 3.07, "mean_phonon_energy_meV": null, "huang_rhys_factor": null, "classical_barrier_to_nonradiative_capture_eV": null, "emission_peak_if_radiative_eV": null, "emission_width_at_300_K_eV": null}}, "structure": {"origin_choice": 2, "cell": {"a": 5.134, "c": 10.794}, "sites": [["Lu", "4a", 0, 0.25, 0.125], ["Ta", "4b", 0, 0.25, 0.625], ["O", "16f", 0.1848, 0.0007, 0.2834]], "relaxed_in": "r²SCAN", "starting_structure": "a guess, made by putting other elements into another crystal's structure, and relaxing or resizing it with learned potentials"}, "ground_state": {"method": "r²SCAN", "program": "our DFT code", "energy_above_hull_meV_per_atom": 14, "magnetic_order": "none"}, "notes_on_the_results": {"notes": ["Aligned by the mean electrostatic potential, HSE06's valence-band top lies 0.73 eV below r²SCAN's, and its conduction-band bottom 0.43 eV above r²SCAN's, whose gap is 4.85 eV with the supercell's settings. These values leave out spin–orbit coupling, which narrows the ground state's gap by 0.05 eV. Unless it is said below, a deep level stays put while those edges move, so its depth changes by that edge's shift.", "The formation energies and levels are from single points in our DFT code with r²SCAN, at the same k-point, on the structures that VASP relaxed: the perfect cell's and the defect's at charges of +2, +1, 0, −1 and −2. The elements' energies are our DFT code's too, as the chemical potentials are. The structures, the spins, the orbitals that decide which states count and the relaxation that follows a capture are VASP's. So are r²SCAN's own gap and band edges above, and the energy by which the perfect crystal traps a carrier, which therefore compares only roughly with the energies here.", "The level (0/−2) takes more than one electron at once, but there the charge −1 lies 0.07 eV higher, so near that a negative U isn't shown.", "At a charge of −2, it has 2 Ta at 2.02 to 2.05 Å, 3 O at 2.36 to 2.41 Å and 2 Lu at 2.49 to 2.54 Å, and 2 O atoms have moved 0.7 to 0.8 Å away from it. At a charge of 0, it has 1 O at 1.50 Å. At a charge of +1, with one unpaired electron and 70% of the atoms' spin on three O, it has 1 O at 1.40 Å. At a charge of +2, it has 2 O at 1.46 to 1.51 Å.", "From its element at 0 K, whatever else that would form, it costs 1.10 eV less.", "At a charge of 0 the defect can capture an electron from the conduction-band bottom, which frees 3.51 eV. The atoms then move, and give 3.07 eV to phonons, so the emission peaks at 0.43 eV. Of that relaxation, 0.36 eV is the correction for the cell's size, mostly for the ions' polarisation beyond it. The motion and its forces are only those within the cell. By the forces that set off that motion, the phonons' mean energy is 69 meV, and so the Huang–Rhys factor is 45. That makes the band 1.08 eV wide at half its height in the cold, and 1.16 eV at 300 K. The two states' parabolas cross 0.02 eV up, which is the classical barrier to capture without light. Any error in HSE06's gap passes into these energies. This capture is at the level (0/−1), 2.50 eV above the valence-band top and 3.51 eV below the conduction-band bottom. That isn't among the levels above, since the state at a charge of −1 misses being stable by 0.07 eV where it comes nearest. In that state, with one unpaired electron and 86% of the atoms' spin on two O, it has 2 Ta at 2.01 to 2.11 Å, 3 O at 2.02 to 2.45 Å and 1 Lu at 2.29 Å, and one O atom has moved 0.8 Å away from it. The atoms' path between the two charges isn't known, so the phonons' energy, the Huang–Rhys factor and the barrier can't be trusted. By these energies so much of what the capture frees goes to phonons that it would hardly give light, so its peak and width are only for information. The electron is taken from its band's edge, though by this method it first traps itself in this crystal, by 0.82 eV, which would lower the zero-phonon line by as much. In our tests in GaN, this method's emission peaks were 0.15 to 0.9 eV too low.", "O₂ is taken as no richer than at 1000 K and 1 bar, and all else is at 0 K. With the Fermi level less than 2.17 eV below the conduction-band bottom its energy is below zero, so it would form until it had pushed the Fermi level back.", "The charge +1 is stable by only 0.04 eV, which is within this method's error, so it may not be stable at all. Each charge's spin was chosen at a k-point that splits degenerate levels, and in PBEsol unless another came close there, so a higher one may be the true one. Only its likeliest places were calculated, so a lower one may have been missed. Only the nearest neighbours are listed, so longer bonds may be left out. In such a compound of Ta, HSE06's gap may be too wide as well as too narrow, and the levels' depths err with it. The edges' error also passes into the formation energies of charged states, and of those with a shallow or localised carrier.", "The remaining notes are on the crystal's structure and ground state.", "The crystal lies 14 meV per atom above another structure of this formula, one from the Materials Project in space group P2/c."]}, "run_times": {"this_property": ["Our DFT code, r²SCAN single point (12 atoms, 75 k-points): 9 s on 4 vCPUs (Intel Xeon).", "Our DFT code, HSE06 single point with band energies (12 atoms, 32 k-points, bands at 2 k-points): 15 s on 16 vCPUs (AMD EPYC).", "Our DFT code, r²SCAN single point with band energies (12 atoms, 128 k-points, bands at 4 k-points): 12 s on 4 vCPUs (Intel Xeon).", "Our DFT code, r²SCAN DFPT Γ-point phonons, permittivity and Born charges with their ground state (12 atoms, 75 k-points, further k-points of its own for the field's response): 17 s on 16 vCPUs (AMD EPYC).", "pydefect, finite-size charge corrections, 17 runs: 2 to 3 s each on 4 vCPUs, summing to 37 s.", "Our DFT code, r²SCAN single point, 6 runs (1 k-point): from 21 s (60 atoms) to 71 s (61 atoms, spin-polarised, charged cell) on 4 vCPUs (Intel Xeon), summing to 4.7 min.", "Its runs, timed or not, include those on the perfect crystal, and any on an element, but not those behind its hull of competing phases."]}}